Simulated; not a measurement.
{"formula": "PdPt10In6", "space_group": "C2/m", "property": "plasma frequency and Fermi velocity", "method": {"name": "r²SCAN", "program": "The DFT code and BoltzTraP2 26.3.1", "known_error": "In our tests on 28 metals, its plasma frequencies missed the measured ones by 13% in the median and were mostly too high, most of all in the magnets Fe and FeSn, at 1.7 and 2.6 times the measured."}, "notes": ["BoltzTraP2 interpolated the bands from 1486 irreducible k-points. The sums over the Fermi surface are at 300 K, without spin–orbit coupling. The plasma frequency is Drude's, unscreened. All electrons are taken to have one mean free path λ, which isn't calculated. Correlations that make electrons heavier are left out."], "structure": {"cell": {"a": 8.871, "b": 12.244, "c": 5.643, "beta": 105.9}, "sites": [["Pd", "2a", 0, 0, 0], ["Pt", "4g", 0, 0.3319, 0], ["Pt", "4h", 0, 0.3323, 0.5], ["Pt", "4i", 0.3235, 0, 0.6756], ["Pt", "8j", 0.1749, 0.1677, 0.3144], ["In", "4i", 0.3456, 0, 0.1883], ["In", "8j", 0.146, 0.1592, 0.7939]], "relaxed_in": "r²SCAN", "starting_structure": "a calculated one from the Alexandria database"}, "values": {"plasma_frequency_eV": 4.39, "rms_fermi_velocity_1e5_m_per_s": 6.33, "resistivity_times_mean_free_path_1e-16_ohm_m2": 17.7, "lowest_plasma_frequency_eV": 3.26, "highest_plasma_frequency_eV": 5.04, "resistivity_times_mean_free_path_along_best_axis_1e-16_ohm_m2": 14.8, "resistivity_times_mean_free_path_along_worst_axis_1e-16_ohm_m2": 26.6}, "ground_state": {"method": "r²SCAN", "program": "dft", "energy_above_hull_meV_per_atom": 53, "magnetic_order": "none"}, "notes_on_the_results": {"notes": ["The plasma frequency is 5.04 eV at 13° from a, 4.69 along b and 3.26 at 13° from the normal to the ab plane, with a root mean square of 4.39. On their own k-mesh, these sums have 0.32 states per eV and atom at the Fermi level.", "The resistivity times λ is 14.8 × 10⁻¹⁶ Ω m² at 10° from a, 15.6 along b and 26.6 at 10° from the normal to the ab plane, with a harmonic mean of 17.7."]}, "run_times": {"this_property": ["r²SCAN single point with band energies, 9 runs (17 atoms, 200 k-points): from 11 s (bands at 89 k-points) to 99 s (bands at 320 k-points) on 16 vCPUs, summing to 9.3 min.", "BoltzTraP2, band interpolation and Boltzmann transport, 4 runs (17 atoms, 8 bands): from 5 s (214 irreducible k-points) to 14 s (1,486 irreducible k-points) on 4 vCPUs (AMD EPYC), summing to 33 s.", "Together these used 2.5 vCPU-hours."]}}